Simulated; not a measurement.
{"formula": "Sr2TaNb4O9", "space_group": "P4/mmm", "property": "electric field gradients and quadrupole couplings", "method": {"name": "r²SCAN", "program": "dft", "known_error": "In our tests on 74 crystals, 83 quadrupole couplings of various elements lay typically 10% from the measured ones, and within 25% four times in five, though small ones can be far off."}, "notes": ["The gradients are for atoms at rest. Vzz is the tensor's principal value of largest size. A coupling is the size of eQVzz/h, for the isotope's tabulated quadrupole moment Q (Stone, IAEA, INDC(NDS)-0833, 2021). A site's number counts its element's sites in the structure's order.", "Spin–orbit coupling is left out, which can move the gradients at and beside Ta. In our tests it moved some heavy elements' by next to nothing, and Bi's in Bi₂Se₃ by over half."], "caution": "Some of these results are doubtful; see the notes after them.", "values": {"sites": {"Sr": {"Vzz_1e21_V_per_m2": -0.17, "asymmetry": 0.0, "isotope": "87Sr", "quadrupole_coupling_size_MHz": 1.23, "highest_NQR_line_MHz": 0.205}, "Ta": {"Vzz_1e21_V_per_m2": -38.4, "asymmetry": 0.0, "isotope": "181Ta", "quadrupole_coupling_size_MHz": 2947, "highest_NQR_line_MHz": 632}, "Nb1": {"Vzz_1e21_V_per_m2": -19.8, "asymmetry": 0.05, "Vzz_axis": "at right angles to c", "isotope": "93Nb", "quadrupole_coupling_size_MHz": 153, "highest_NQR_line_MHz": 25.5}, "Nb2": {"Vzz_1e21_V_per_m2": -8.05, "asymmetry": 0.0, "Vzz_axis": "along c (towards a neighbouring O)", "isotope": "93Nb", "quadrupole_coupling_size_MHz": 62.2, "highest_NQR_line_MHz": 10.4}, "O1": {"Vzz_1e21_V_per_m2": -0.59, "asymmetry": 0.0, "isotope": "17O", "quadrupole_coupling_size_MHz": 0.364, "highest_NQR_line_MHz": 0.109}, "O2": {"Vzz_1e21_V_per_m2": -2.68, "asymmetry": 0.93, "isotope": "17O", "quadrupole_coupling_size_MHz": 1.66, "highest_NQR_line_MHz": 0.444}, "O3": {"Vzz_1e21_V_per_m2": 0.11, "asymmetry": 0.0, "isotope": "17O", "quadrupole_coupling_size_MHz": 0.07, "highest_NQR_line_MHz": 0.021}, "O4": {"Vzz_1e21_V_per_m2": 0.36, "asymmetry": 0.01, "isotope": "17O", "quadrupole_coupling_size_MHz": 0.22, "highest_NQR_line_MHz": 0.066}}}, "structure": {"cell": {"a": 4.147, "c": 12.057}, "sites": [["Sr", "2g", 0, 0, 0.1751], ["Ta", "1c", 0.5, 0.5, 0], ["Nb", "2e", 0, 0.5, 0.5], ["Nb", "2h", 0.5, 0.5, 0.3362], ["O", "1b", 0, 0, 0.5], ["O", "2f", 0, 0.5, 0], ["O", "2h", 0.5, 0.5, 0.1603], ["O", "4i", 0, 0.5, 0.3225]], "relaxed_in": "r²SCAN", "starting_structure": "a calculated one, made by putting other elements into a structure from the Materials Project or the Crystallography Open Database and relaxing it with the learned potential PET-OMat"}, "ground_state": {"method": "r²SCAN", "program": "dft", "energy_above_hull_meV_per_atom": 8, "magnetic_order": "none"}, "notes_on_the_results": {"notes": ["By Löwdin's projections, Nb1's d orbitals hold 3.90 electrons, and dxy + dx²−y² − (dxz + dyz)/2 − dz² is −0.98, with z along the axis of Vzz; Nb2's d orbitals hold 3.68 electrons, and dxy + dx²−y² − (dxz + dyz)/2 − dz² is −0.53, with z along the axis of Vzz. These counts move charge from anions to cations, so they compare only between sites with like neighbours, and to about 0.03 electron. A positive imbalance makes Vzz more positive, but uneven p orbitals, which aren't counted, often outweigh it.", "At Sr, Ta, O1, O2, O3 and O4, a coarser mesh of k-points may change the gradient by up to a quarter, or by 0.04 × 10²¹ V/m² where it is small.", "Where the asymmetry is near 1, Vzz's sign and axis say little."]}, "run_times": {"this_property": ["r²SCAN single point with electric field gradients (16 atoms, 968 k-points): 13 s on 16 vCPUs (AMD EPYC).", "r²SCAN single point with electric field gradients (16 atoms, 432 k-points): 28 s on 4 vCPUs (AMD EPYC).", "r²SCAN single point (16 atoms, 432 k-points): 29 s on 4 vCPUs (AMD EPYC).", "Together these used 7.3 vCPU-minutes."]}}